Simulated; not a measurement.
{"formula": "RbZn(HSeO3)2Cl", "space_group": "P2/c", "property": "Bader charges", "method": {"name": "r²SCAN, with Bader's analysis of the density", "program": "our DFT code", "known_error": "In our tests on over 100 crystals, our DFT code's and VASP's mean charges of an element differed by 0.01 e in the median, and by about 0.3 e at most, in perchlorates, where our DFT code's match a calculation with all the electrons."}, "notes": ["A Bader charge is not an oxidation state: in a salt it's usually smaller, and in an alloy it also counts how the atoms share the space.", "Our own script averages the atoms' charges, and gives any maximum of the density on a bond between two like atoms of a non-metal or metalloid to those atoms.", "The remaining notes are on the crystal's structure and ground state.", "The gap in r²SCAN is typically 20 to 30% too narrow, by our tests."], "structure": {"cell": {"a": 6.426, "b": 6.157, "c": 10.733, "beta": 103.28}, "sites": [["Rb", "2e", 0, 0.1628, 0.25], ["Zn", "2f", 0.5, 0.5605, 0.25], ["H", "4g", 0.0687, 0.341, 0.589], ["Se", "4g", 0.2954, 0.311, 0.9886], ["Cl", "2f", 0.5, 0.9338, 0.25], ["O", "4g", 0.0326, 0.2155, 0.926], ["O", "4g", 0.2463, 0.4523, 0.1157], ["O", "4g", 0.3135, 0.491, 0.3835]], "relaxed_in": "r²SCAN", "starting_structure": "a measured one from the Crystallography Open Database"}, "values": {"mean_charges_e": {"Rb": 0.9, "Zn": 1.35, "H": 0.64, "Se": 2.07, "Cl": -0.72, "O": -1.16}, "mean_basin_volumes_Å3": {"Rb": 26.5, "Zn": 10.4, "H": 1.6, "Se": 16.5, "Cl": 34.2, "O": 16.1}}, "ground_state": {"method": "r²SCAN", "program": "our DFT code", "energy_above_hull_meV_per_atom": 0, "magnetic_order": "none"}, "run_times": {"this_property": ["Our DFT code, r²SCAN single point with Bader charges (26 atoms, 90 k-points): 14 s on 16 vCPUs (AMD EPYC)."]}}